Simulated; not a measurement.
{"formula": "MnTiS4", "space_group": "P2/m", "property": "magnetic ground state among collinear orders", "method": {"name": "r²SCAN+rVV10", "program": "dft", "known_error": "On insulators without a U in our tests, it told rightly whether a magnet has a net moment or is an antiferromagnet in 124 of 135, missed measured ordered moments by 0.4 μB on average, and gave an order to 9 of 22 that really have none. Its competing phases and elements may have used one too. Put on one zero, their energies agreed within 0.13 meV per atom in nine of ten, but about one magnetic run in fifty ended in another state."}, "notes": ["The moments are spins alone, and a site's is that within a sphere whose radius is about 0.4 of its atom's shortest bond.", "A label such as S2 counts that element's sites, in the structure's order."], "caution": "Some of these results are doubtful; see the notes after them.", "values": {"magnetic_order": "antiferromagnetic", "kind_of_order_is_decided_in_this_method": true, "net_moment_μB_per_formula_unit": 0.0, "site_moments_μB": {"Mn": [2.92, -2.92], "S2": [0.06, -0.06]}, "list_of_orders": [{"order": "the ground state's order (spins opposed in none of the Mn–Mn pairs at 3.38 Å, all at 5.80 Å and all at 6.18 Å)", "energy_meV_per_magnetic_atom": -16.5}, {"order": "spins opposed in none of the Mn–Mn pairs at 3.38 Å, all at 5.80 Å and none at 6.18 Å", "energy_meV_per_magnetic_atom": -15.5}, {"order": "spins opposed in half of the Mn–Mn pairs at 3.38 Å, all at 5.80 Å and none at 6.18 Å", "energy_meV_per_magnetic_atom": -5.4}, {"order": "spins opposed in none of the Mn–Mn pairs at 3.38 Å, none at 5.80 Å and all at 6.18 Å", "energy_meV_per_magnetic_atom": -2.5}, {"order": "parallel spins", "energy_meV_per_magnetic_atom": 0}, {"order": "spins opposed in all of the Mn–Mn pairs at 3.38 Å, none at 5.80 Å and all at 6.18 Å", "energy_meV_per_magnetic_atom": 5.9}]}, "structure": {"cell": {"a": 5.794, "b": 3.376, "c": 6.183, "beta": 107.85}, "sites": [["Mn", "1a", 0, 0, 0], ["Ti", "1e", 0.5, 0.5, 0], ["S", "2m", 0.2486, 0, 0.7627], ["S", "2n", 0.2314, 0.5, 0.2312]], "relaxed_in": "r²SCAN+rVV10", "starting_structure": "a calculated one from the Alexandria database"}, "ground_state": {"method": "r²SCAN+rVV10", "program": "dft", "energy_above_hull_meV_per_atom": 32}, "notes_on_the_results": {"notes": ["By their coarse meshes of k-points, the list's energies can be several meV off.", "Spins are parallel out to 3.38 Å, and opposed in all of the Mn–Mn pairs at 5.79 Å and in all at 6.18 Å. The spins form alternating (1 0 −1) layers, 4.8 Å apart.", "This is the lowest state found from 14 collinear starts. The list's distances and energies, per Mn, are from rougher runs with fewer k-points, on the structure relaxed from parallel spins. With the two compared states relaxed and with the full k-points, this state lies 16.9 meV per Mn below parallel spins. The list leaves out further states, from +5.9 up.", "Calculated moments can open a gap as narrow as this crystal's in one that is really a metal, as r²SCAN's do in TaSe₂, though a real gap may also be wider."]}}